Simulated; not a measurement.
{"material": "amorphous SiO₂/largely crystalline HfO₂ with an oxide layer of 50% La and 50% Nb", "family": "dipole layers between amorphous silica and largely crystalline hafnia", "design": {"dopant": "La", "codopant": "Nb", "share": 50}, "added_cations_1e14_per_cm2": {"La": 3.63, "Nb": 3.63}, "method": "Learned potentials made this structure. NEP89 quenched the two films, and PET-MAD relaxed them, and then, with every mass set to 25 u, melted the middle of the stack at 5000 K, held it at 3200 K for 4.5 ps, cooled it to 1400 K in 9 ps and then to 100 K, and relaxed it. r²SCAN at 500 eV (PAW, Γ point, dipole correction) then relaxed it for up to 12 steps, towards 0.12 eV/Å. Atoms tagged 0 stayed where the potentials put them, and those tagged 2 moved as one body. The undoped stacks' and crystalline oxides' values were calculated beforehand in the DFT code, with the same PAW files. A threshold shift is the vacuum step of a blank, which is the same stack with a layer of HfO₂, less this stack's.", "check_against_measurements": "This method missed its check: for six elements, differences between mean shifts were 0.32 V off, where 0.25 was allowed and predicting no change gives 0.44. That supports a large change's direction, and not its size. The other quantities are unchecked. No measured shift was compared for Nb.", "limits": "There is no silicon channel, gate metal or fixed charge, and the layer was put at the interface by hand. The potentials have no explicit long-range electrostatics. PET-MAD's energies favour large dipoles more than r²SCAN's do, so it probably exaggerates differences between layers. The slab's free faces can set its gap. The melt's height is fixed by an assumed volume for each oxide, which the added thickness mostly repeats.", "note": "This is one small glass. Its step scatters from glass to glass by 0.6 to 1.2 V, depending on the layer, so only the mean of many is a prediction. A state's shares are as the DFT code divides it among the atoms, and another division would give other shares.", "zero_of_the_shifts": "The blank only adds HfO₂ to HfO₂, which should shift nothing, yet its vacuum step lies 0.26 ± 0.05 V from that of the stack with no layer, for an unknown cause. So the zero of these shifts is unsure by about that much, and those from the blank were mostly more negative than the measured ones.", "threshold_shift_of_all_cells_V": {"mean": -0.347, "standard_error": 0.067, "cells": 127, "mean_from_the_stack_with_no_layer": -0.077}, "r2SCAN": {"vacuum_step_hafnia_less_silica_eV": -0.605, "slab_gap_eV": 2.864, "highest_filled_state_shares": {"O": 0.92, "Si": 0.0, "Hf": 0.02, "Nb": 0.0, "La": 0.06}, "lowest_empty_state_shares": {"O": 0.33, "Si": 0.02, "Hf": 0.0, "Nb": 0.64, "La": 0.01}, "threshold_shift_V": -1.394, "largest_force_left_eV_per_angstrom": 0.049, "dopants": {"La": {"effective_coordination_number": 4.68, "oxygen_bond_angstrom": 2.361, "share_of_its_oxygens_on_Si": 0.17, "share_of_its_oxygens_on_Hf": 0.5}, "Nb": {"effective_coordination_number": 4.06, "oxygen_bond_angstrom": 1.865, "share_of_its_oxygens_on_Si": 0.25, "share_of_its_oxygens_on_Hf": 0.25}}, "Si_O_Si_bridges": 44, "oxygens_on_one_Si": 8, "O_O_bonds": 0}, "HSE06_on_that_structure": {"vacuum_step_hafnia_less_silica_eV": -0.646, "slab_gap_eV": 3.866}, "structure_from_the_learned_potentials": {"cell_angstrom": [10.5, 10.5, 30.0], "elements": "O O O O Si O O Si O O O Si O O Si O O Si O O O O O O O O O O Si O Si O Si O O Si O Si O O O O Si O Si O O Si O O Si Si Si O O Si O O O O O Si Si O Si Si O Si Si Si O O O O O O O O O O O Hf Hf O Hf Hf O O O O O O O O O O O O O Hf O Hf O Hf O O O Hf O O O O Hf O O O O O Hf O Hf O Hf Hf Hf Hf Hf Hf Hf Hf O O O Hf Hf O O Hf O O O Hf O Hf O O O O Nb La Nb O La O Nb O O O O O Nb La O O O La O O", "tags": "101111010100111100110011010010011000100010010101010101110000000101001001112111112221212111222121222222121211122211112212112111112122122222221112111111111111111111111111", "positions_angstrom": [[1.382, 1.912, 10.141], [8.316, 8.392, 5.617], [4.758, 4.448, 12.292], [1.983, 0.268, 12.106], [2.515, 1.622, 11.294], [8.728, 4.76, 12.377], [6.318, 6.711, 5.438], [6.835, 0.914, 12.04], [1.421, 1.264, 5.692], [7.869, 10.175, 12.386], [6.534, 1.057, 6.117], [5.37, 5.598, 6.13], [4.417, 9.374, 10.481], [4.404, 5.136, 9.769], [1.449, 1.182, 17.119], [10.288, 2.564, 12.342], [9.181, 1.003, 5.758], [1.27, 0.757, 8.989], [10.252, 9.232, 11.919], [7.725, 2.302, 11.956], [0.269, 9.429, 5.893], [5.67, 9.144, 5.925], [8.314, 7.499, 12.301], [3.245, 7.424, 9.26], [2.613, 5.385, 7.733], [6.702, 5.747, 11.067], [7.86, 4.992, 8.294], [8.038, 2.604, 7.475], [5.114, 5.559, 11.167], [3.978, 0.631, 5.893], [2.709, 4.539, 6.349], [9.17, 6.19, 10.224], [3.589, 8.027, 10.725], [3.137, 3.019, 6.646], [5.168, 0.045, 8.19], [8.206, 8.943, 8.517], [1.177, 9.851, 9.78], [0.126, 0.5, 6.276], [1.202, 4.577, 5.757], [2.591, 0.856, 8.062], [2.624, 2.641, 12.565], [9.595, 8.329, 7.939], [6.825, 8.054, 6.2], [4.458, 6.984, 11.601], [2.78, 1.459, 6.561], [3.869, 1.364, 10.436], [8.992, 4.563, 5.955], [8.216, 6.072, 11.545], [10.44, 6.802, 5.964], [6.329, 0.668, 10.498], [10.389, 5.257, 6.437], [1.226, 9.504, 11.366], [3.793, 6.082, 8.574], [1.714, 2.372, 18.26], [9.28, 3.609, 10.096], [8.66, 8.974, 11.676], [3.939, 5.173, 5.461], [8.042, 10.459, 7.952], [7.034, 8.044, 7.828], [0.086, 0.824, 7.888], [4.993, 6.322, 7.531], [9.786, 8.22, 6.323], [7.77, 4.099, 6.945], [8.236, 8.934, 10.114], [9.235, 4.966, 9.164], [4.931, 0.259, 9.81], [6.305, 4.276, 6.286], [5.329, 0.082, 6.567], [8.973, 3.282, 11.669], [7.97, 1.132, 6.84], [10.423, 5.112, 8.072], [2.204, 8.236, 11.545], [7.518, 8.754, 18.719], [9.908, 3.652, 20.914], [5.768, 7.072, 24.508], [9.919, 7.02, 20.915], [4.592, 3.631, 20.883], [7.129, 3.587, 20.806], [4.708, 10.494, 20.861], [2.847, 0.338, 17.114], [8.53, 1.82, 22.745], [1.81, 8.817, 24.134], [4.397, 0.068, 23.035], [3.14, 8.898, 14.666], [9.644, 3.57, 23.034], [6.02, 5.333, 20.472], [5.808, 5.315, 22.552], [9.936, 5.354, 18.922], [0.177, 0.34, 17.556], [4.652, 7.11, 20.749], [8.21, 7.066, 24.56], [2.958, 0.068, 24.558], [3.281, 5.318, 22.746], [6.725, 4.407, 15.584], [0.517, 7.07, 24.506], [1.913, 3.485, 20.657], [5.768, 3.568, 24.509], [0.56, 8.816, 22.549], [2.958, 3.568, 24.562], [1.81, 5.318, 24.134], [8.209, 0.067, 24.558], [7.062, 8.817, 24.135], [8.957, 3.544, 17.272], [1.81, 1.816, 24.134], [1.928, 6.976, 20.721], [0.558, 5.318, 22.548], [10.084, 8.615, 18.949], [0.903, 8.8, 20.453], [1.208, 6.943, 15.789], [3.281, 1.819, 22.745], [8.532, 8.817, 22.745], [8.53, 5.319, 22.744], [8.666, 7.035, 19.182], [10.012, 10.442, 20.864], [2.129, 5.288, 18.812], [7.334, 5.361, 18.924], [8.209, 3.569, 24.561], [5.808, 1.81, 22.552], [3.326, 6.901, 19.199], [0.558, 1.809, 22.55], [3.303, 3.594, 19.245], [7.254, 0.219, 20.24], [7.061, 1.816, 24.136], [6.198, 8.972, 20.431], [3.488, 10.491, 19.058], [0.754, 5.304, 20.457], [0.622, 1.836, 20.449], [8.528, 3.608, 19.224], [4.395, 3.569, 23.038], [6.023, 1.9, 20.314], [2.958, 7.068, 24.559], [5.809, 8.816, 22.551], [2.45, 8.711, 19.027], [9.647, 0.069, 23.033], [7.061, 5.318, 24.136], [3.281, 8.818, 22.745], [0.518, 3.57, 24.504], [4.396, 7.07, 23.035], [5.768, 0.069, 24.507], [0.517, 0.068, 24.506], [6.926, 2.427, 18.559], [9.061, 10.389, 18.798], [7.177, 7.151, 20.654], [9.646, 7.069, 23.033], [1.585, 4.321, 14.256], [9.606, 3.23, 14.853], [9.501, 1.812, 19.292], [5.09, 9.215, 18.631], [6.41, 9.592, 17.116], [3.934, 0.543, 14.654], [0.597, 2.756, 14.068], [4.198, 3.008, 14.91], [7.354, 2.383, 16.141], [5.529, 0.541, 16.336], [2.933, 7.298, 15.515], [3.784, 5.849, 14.547], [6.225, 8.298, 15.911], [1.392, 1.628, 15.461], [8.518, 6.76, 17.101], [4.364, 1.861, 19.01], [3.558, 4.142, 13.738], [6.218, 6.01, 16.812], [8.035, 0.088, 17.019], [5.688, 0.962, 13.153], [4.684, 5.196, 18.853], [10.033, 5.326, 16.446], [3.81, 7.155, 17.149], [1.952, 0.276, 20.343]]}, "structure_after_r2SCAN": {"cell_angstrom": [10.5, 10.5, 30.0], "elements": "O O O O Si O O Si O O O Si O O Si O O Si O O O O O O O O O O Si O Si O Si O O Si O Si O O O O Si O Si O O Si O O Si Si Si O O Si O O O O O Si Si O Si Si O Si Si Si O O O O O O O O O O O Hf Hf O Hf Hf O O O O O O O O O O O O O Hf O Hf O Hf O O O Hf O O O O Hf O O O O O Hf O Hf O Hf Hf Hf Hf Hf Hf Hf Hf O O O Hf Hf O O Hf O O O Hf O Hf O O O O Nb La Nb O La O Nb O O O O O Nb La O O O La O O", "tags": "101111010100111100110011010010011000100010010101010101110000000101001001112111112221212111222121222222121211122211112212112111112122122222221112111111111111111111111111", "positions_angstrom": [[1.41, 1.937, 10.101], [8.316, 8.392, 5.617], [4.837, 4.436, 12.228], [2.003, 0.303, 12.07], [2.538, 1.653, 11.258], [8.745, 4.761, 12.322], [6.318, 6.711, 5.438], [6.874, 0.934, 11.996], [1.421, 1.264, 5.692], [7.879, 10.181, 12.368], [6.534, 1.057, 6.117], [5.37, 5.598, 6.13], [4.428, 9.384, 10.474], [4.419, 5.134, 9.744], [1.508, 1.367, 16.882], [10.347, 2.572, 12.186], [9.181, 1.003, 5.758], [1.27, 0.757, 8.989], [10.27, 9.24, 11.917], [7.767, 2.306, 11.903], [0.269, 9.429, 5.893], [5.67, 9.144, 5.925], [8.347, 7.497, 12.302], [3.253, 7.428, 9.253], [2.613, 5.385, 7.733], [6.735, 5.794, 10.993], [7.86, 4.992, 8.294], [8.038, 2.604, 7.475], [5.153, 5.567, 11.127], [3.978, 0.631, 5.893], [2.709, 4.539, 6.349], [9.205, 6.2, 10.206], [3.606, 8.034, 10.716], [3.137, 3.019, 6.646], [5.168, 0.045, 8.19], [8.206, 8.943, 8.517], [1.173, 9.859, 9.779], [0.126, 0.5, 6.276], [1.202, 4.577, 5.757], [2.591, 0.856, 8.062], [2.672, 2.683, 12.504], [9.595, 8.329, 7.939], [6.825, 8.054, 6.2], [4.486, 6.985, 11.57], [2.78, 1.459, 6.561], [3.895, 1.379, 10.409], [8.992, 4.563, 5.955], [8.235, 6.086, 11.515], [10.44, 6.802, 5.964], [6.36, 0.665, 10.462], [10.389, 5.257, 6.437], [1.247, 9.521, 11.368], [3.793, 6.082, 8.574], [1.767, 2.605, 17.945], [9.277, 3.599, 10.04], [8.68, 8.976, 11.676], [3.939, 5.173, 5.461], [8.042, 10.459, 7.952], [7.034, 8.044, 7.828], [0.086, 0.824, 7.888], [4.993, 6.322, 7.531], [9.786, 8.22, 6.323], [7.77, 4.099, 6.945], [8.253, 8.928, 10.112], [9.235, 4.966, 9.164], [4.946, 0.266, 9.806], [6.305, 4.276, 6.286], [5.329, 0.082, 6.567], [9.001, 3.286, 11.614], [7.97, 1.132, 6.84], [10.423, 5.112, 8.072], [2.221, 8.248, 11.532], [7.589, 8.98, 18.43], [9.976, 3.887, 20.601], [5.846, 7.303, 24.201], [9.993, 7.238, 20.604], [4.662, 3.862, 20.573], [7.199, 3.813, 20.503], [4.783, 10.714, 20.566], [2.898, 0.513, 16.866], [8.609, 2.051, 22.439], [1.889, 9.048, 23.828], [4.475, 0.3, 22.728], [3.19, 9.026, 14.343], [9.722, 3.802, 22.728], [6.088, 5.556, 20.168], [5.887, 5.546, 22.245], [9.998, 5.576, 18.599], [0.244, 0.526, 17.311], [4.732, 7.34, 20.458], [8.288, 7.298, 24.254], [3.036, 0.299, 24.252], [3.36, 5.55, 22.44], [6.721, 4.631, 15.236], [0.595, 7.301, 24.2], [1.979, 3.698, 20.355], [5.846, 3.799, 24.203], [0.638, 9.048, 22.243], [3.036, 3.799, 24.256], [1.888, 5.549, 23.828], [8.287, 0.299, 24.252], [7.141, 9.048, 23.829], [8.939, 3.789, 16.964], [1.889, 2.047, 23.828], [1.998, 7.197, 20.431], [0.637, 5.55, 22.241], [10.141, 8.832, 18.655], [0.963, 9.022, 20.149], [1.248, 7.115, 15.461], [3.359, 2.05, 22.439], [8.611, 9.048, 22.439], [8.608, 5.55, 22.438], [8.734, 7.256, 18.88], [10.078, 10.67, 20.552], [2.198, 5.51, 18.527], [7.392, 5.592, 18.622], [8.287, 3.801, 24.255], [5.887, 2.041, 22.246], [3.39, 7.123, 18.926], [0.636, 2.04, 22.244], [3.366, 3.813, 18.95], [7.31, 0.448, 19.932], [7.139, 2.047, 23.83], [6.278, 9.182, 20.144], [3.579, 10.684, 18.805], [0.82, 5.527, 20.147], [0.682, 2.062, 20.144], [8.586, 3.838, 18.925], [4.474, 3.8, 22.732], [6.077, 2.129, 20.015], [3.036, 7.299, 24.253], [5.887, 9.047, 22.245], [2.51, 8.931, 18.752], [9.725, 0.3, 22.726], [7.139, 5.549, 23.83], [3.359, 9.049, 22.438], [0.596, 3.801, 24.197], [4.474, 7.301, 22.729], [5.846, 0.3, 24.201], [0.595, 0.3, 24.2], [6.964, 2.65, 18.265], [9.113, 10.612, 18.508], [7.26, 7.371, 20.359], [9.725, 7.3, 22.726], [1.643, 4.474, 14.067], [9.655, 3.372, 14.625], [9.556, 2.045, 18.986], [5.158, 9.382, 18.354], [6.487, 9.782, 16.838], [3.92, 0.676, 14.52], [0.663, 2.888, 13.888], [4.198, 3.137, 14.9], [7.322, 2.594, 15.866], [5.552, 0.74, 16.159], [2.978, 7.465, 15.242], [3.886, 5.961, 14.411], [6.255, 8.523, 15.6], [1.445, 1.749, 15.228], [8.548, 7.007, 16.794], [4.405, 2.072, 18.723], [3.612, 4.246, 13.675], [6.257, 6.227, 16.504], [8.098, 0.303, 16.711], [5.738, 1.059, 13.096], [4.749, 5.424, 18.551], [10.022, 5.552, 16.11], [3.84, 7.398, 16.877], [2.016, 0.509, 20.037]]}, "run_times": ["melt and quench of 2 cells with the learned potential PET-MAD, 64 runs (168 atoms): 2,417 to 5,120 s each on 4 vCPUs (AMD EPYC, Intel Xeon).", "r²SCAN relaxation, 127 runs (168 atoms): 125 to 1,059 s each on 16 vCPUs (AMD EPYC, Intel Xeon).", "HSE06 single point, 4 runs (168 atoms): 414 to 1,059 s each on 16 vCPUs (AMD EPYC, Intel Xeon)."]}